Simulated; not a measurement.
{"formula": "Cs2V3MoF12", "space_group": "R-3m", "property": "magnetic ordering temperature, exchange couplings and magnons", "method": {"name": "r²SCAN linear response, with a classical Monte Carlo", "program": "The DFT code and UppASD 6.0.2"}, "notes": ["These values belong to the calculated collinear order, which may well not be the real one, and another order would have others.", "The spins are turned slightly, with all the electrons free to relax, and the energy is mapped on E = −Σ J e·e over pairs of unit vectors, so a positive J favours parallel spins.", "The response leaves out the U with which the crystal was relaxed.", "The model leaves out anisotropy, which can hold a collinear order against a small gain.", "The Curie–Weiss temperature is much rougher than an ordering temperature, and can have the wrong sign where couplings compete.", "A coupling's neighbours are the number of such pairs that an atom of its first site has, on average.", "An element's sites are numbered as they come in the structure.", "The remaining notes are on the crystal's structure and ground state.", "r²SCAN+U can choose the wrong magnetic order, or give one to a crystal that really has none."], "caution": "Some of these results are doubtful; see the notes after them.", "structure": {"cell": {"a": 7.487, "c": 18.557}, "sites": [["Cs", "6c", 0, 0, 0.3805], ["V", "9d", 0.5, 0, 0.5], ["Mo", "3a", 0, 0, 0], ["F", "18h", 0.1283, 0.8717, 0.1884], ["F", "18h", 0.1352, 0.8648, 0.9417]], "relaxed_in": "r²SCAN+U (U = 1 eV on V and 2.7 eV on Mo)", "starting_structure": "a calculated one from the Alexandria database"}, "values": {"curie_temperature_K": null, "mean_field_temperature_K": null, "curie_weiss_temperature_K": 114, "model_keeps_the_order": false, "magnon_bandwidth_meV": null, "mean_spins_with_what_they_induce_μB": {"V": 2.66, "Mo": 3.02}, "chief_couplings": [{"pair": "V–V", "distance_Å": 3.74, "neighbours": 4, "J_meV": 12.0}, {"pair": "V–V", "distance_Å": 6.48, "neighbours": 4, "J_meV": -0.08}, {"pair": "V–Mo", "distance_Å": 3.77, "neighbours": 2, "J_meV": -1.3}]}, "ground_state": {"method": "r²SCAN+U", "program": "dft", "energy_above_hull_meV_per_atom": 0, "magnetic_order": "ferromagnetic", "kind_of_order_is_decided_in_this_method": false}, "notes_on_the_results": {"notes": ["In this calculation it is an insulator, with a gap of 0.12 eV. That is judged on a k-mesh, between whose points so narrow a gap may close. The moment on F2 (0.11 μB) counts as induced, and not as a spin. Induced moments are by Hirshfeld's partitioning.", "All of one atom's couplings add up to: V +45.1, Mo −7.33 meV. The model fades them out between 7 and 14 Å, and each sum is of the faded ones, though the chief couplings are given whole.", "Cooled in UppASD, the model ends in another collinear order, 3.7 meV per spin below this order. That gain is 18.9% of the cooled state's energy. In that state the V–Mo pairs at 3.77 Å that are parallel in this order have a mean cosine of −1.00, and the V–Mo pairs at 6.50 Å that are parallel in this order have a mean cosine of −1.00.", "In a classical Monte Carlo (UppASD) the cooled state orders at 89 K, against 186 K in mean field. Since that state isn't the collinear order that was calculated, neither of its temperatures is given as a value.", "The response is on a k-mesh of 98 points, with a smearing of 0.05 eV. The DFT code warned that this smearing is too wide for a gap on that mesh, so the couplings may be far from those at 0 K.", "The remaining notes are on the crystal's structure and ground state.", "The lowest calculated mixture of competing phases rests on the fitted energy of Mo, with which that metal's compounds are usually off by 0.1 eV for each of its atoms, and seldom by over 0.3. Alloys and other metal-rich compounds of Mo are left out in r²SCAN+U, and one of them might lower the mixture.", "The magnetic order is undecided, since the lowest states are too close to rank with confidence.", "The crystal comes out as a metal with its U, which suits insulators: a U favours moments, and an order of charges or orbitals that would open a gap can be missed."]}, "run_times": {"this_property": ["r²SCAN single point (18 atoms, 4×4×4 k-mesh, spin-polarised, light settings): 42 s on 4 vCPUs (Intel Xeon).", "r²SCAN single point with exchange couplings (18 atoms, 98 k-points, spin-polarised): 98 s on 16 vCPUs (Intel Xeon).", "UppASD, classical Heisenberg Monte Carlo temperature scan with the model's ground state (4 spins and 324 couplings per cell, supercells of some thousands of spins): 2.2 min on 2 vCPUs (AMD EPYC).", "Together these used 33 vCPU-minutes."]}}